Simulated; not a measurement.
{"formula": "K3Pu3SbS8", "space_group": "R-3m", "property": "magnetic ground state among collinear orders", "method": {"name": "r²SCAN+rVV10", "program": "dft", "known_error": "On compounds of Ce, Yb and the actinides in our tests, it told rightly whether a magnet has a net moment or is an antiferromagnet in 29 of 41, and gave moments to 30 of 43 that have no magnetic order."}, "notes": ["The moments are spins alone, and a site's is that within a sphere whose radius is about 0.4 of its atom's shortest bond.", "A label such as S1 counts that element's sites, in the structure's order.", "The values with spin–orbit coupling rest on a further run, with no atom moved and the spins started along c. All the others leave it out. A small change in an actinide's spin doesn't show that the coupling matters little.", "The polarisation is averaged over about 0.1 eV.", "A partly filled 5f shell has several states in r²SCAN, and a calculation can end in one that is up to 0.1 eV per atom above the lowest, with another gap and another ranking of the magnetic orders.", "The moments on plutonium are the spins alone, without the orbital moment, which opposes the spin and is usually as large or larger. The real moments on plutonium, and their order, may be quite different, or they may vanish. With five 5f electrons plutonium's real moment is about 1 μB at most, and with six it is zero, so a larger spin here doesn't mean a larger real moment.", "r²SCAN+rVV10 can give a metal moments that are too large, or that the real one lacks, and can choose the wrong order."], "caution": "Some of these results are doubtful; see the notes after them.", "structure": {"cell": {"a": 8.143, "c": 21.798}, "sites": [["K", "9d", 0.5, 0, 0.5], ["Pu", "9e", 0.5, 0, 0], ["Sb", "3a", 0, 0, 0], ["S", "6c", 0, 0, 0.2646], ["S", "18h", 0.1674, 0.8326, 0.6008]], "relaxed_in": "r²SCAN+rVV10", "starting_structure": "a calculated one from the Alexandria database"}, "values": {"magnetic_order": "ferromagnetic", "kind_of_order_is_decided_in_this_method": false, "net_moment_μB_per_formula_unit": 14.0, "magnetisation_T": 0.39, "site_moments_μB": {"Pu": 4.51, "S1": -0.08, "S2": -0.07}, "spin_polarisation_at_fermi_level_percent": 100, "whole_band_gap_of_the_insulating_spin_eV": 2.15, "with_spin_orbit": {"sizes_of_spin_moments_μB": {"Pu": 4.32}, "net_spin_moment_μB_per_formula_unit": 13.55}, "without_it_on_the_same_k_points": {"sizes_of_spin_moments_μB": {"Pu": 4.51}, "net_spin_moment_μB_per_formula_unit": 14.0}, "list_of_orders": [{"order": "parallel spins", "energy_meV_per_magnetic_atom": 0}, {"order": "spins opposed in none of the Pu–Pu pairs at 4.07 Å and all at 7.64 Å", "energy_meV_per_magnetic_atom": 0.0}, {"order": "spins opposed in 1/3 of the Pu–Pu pairs at 4.07 Å and 5/6 at 7.64 Å", "energy_meV_per_magnetic_atom": 22}, {"order": "spins opposed in 1/3 of the Pu–Pu pairs at 4.07 Å and 2/3 at 7.64 Å", "energy_meV_per_magnetic_atom": 22}]}, "ground_state": {"method": "r²SCAN+rVV10", "program": "dft", "energy_above_hull_meV_per_atom": 16}, "notes_on_the_results": {"notes": ["By their coarse meshes of k-points, the list's energies can be several meV off.", "The magnetic order is undecided, since the lowest states are too close to rank with confidence. One of them has opposed spins and no net moment, and the values are for another.", "This is the lowest state found from seven collinear starts. The list's distances and energies, per Pu, are from rougher runs with fewer k-points, on the structure relaxed from parallel spins. With the full k-points, and relaxed only where that promised a gain, the best other state lies within 0.1 meV per Pu of it. The list leaves out further states, from +37 up.", "The ground state's Fermi level lies less than 0.1 eV below a gap of about 0.4 eV, with 1 hole between them for every 15 atoms. It is a half-metal, with its gap in the minority spin. r²SCAN puts the filled 5f levels of plutonium too high and the empty ones too low, which can close a gap, and then makes its magnetic order and spin polarisation unreliable."]}}